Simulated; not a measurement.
{"property": "adsorption energy", "adsorbate": "H2S", "adsorbate_name": "hydrogen sulfide", "adsorbate_formula": "H2S", "surface": "bare TiC(100)", "series": ["Adsorption of the hydrides of Si, P, S and Cl on bare TiC(100), changing the element", "Adsorption of H2S on the bare (100) faces of cubic nitrides and carbides, changing the compound"], "definition": "The energy of the slab with one adsorbate, less those of the relaxed clean slab and the free adsorbate, so that a negative one means binding. It has no zero-point, thermal or spin–orbit term.", "method": "Plane-wave PAW DFT, with a dipole correction and Gaussian smearing of 0.2 eV, extrapolated to none. r²SCAN+rVV10 relaxed the slabs at a cutoff of 570 eV with a shifted 2×2 mesh, and their energies are single points with a Γ-centred 3×3 mesh. rev-vdW-DF2, vdW-DF2 and RPBE each relaxed the lowest structure and its references again, with no search of its own (so a looser form may be lower in it) and with the slab scaled to its own lattice, at 510 eV (570 for vdW-DF2). The free adsorbate is in a box, at Γ with 0.01 eV of smearing. The DFT code's cutoffs are the middle of a smooth edge, and its single points have its search for lower electronic states. The slab's runs have no spin.", "slab": "The slab was cut from the bulk crystal, with 4 atomic layers. The lowest 2 are held at the bulk's places. Its cell has 52 Ti and 52 C, and one adsorbate on one side, which is 0.82 per nm².", "search": "The learned potential PET-MAD with D3 and another learned potential proposed poses from 208 starts and 24 further moves. DFT took a few steps in 13 trials, and went on to relax 7. The search was for the whole molecule, and didn't look for its reactions, whose products may lie much lower. Starts were put in contact, so a barrier may lie between the gas and a structure here.", "known_errors": "Against 5 measured energies of small molecules on RuO₂, IrO₂ and TiN, r²SCAN+rVV10 failed our check. It missed them by 0.47 eV on average (41% of their mean), mostly binding too strongly. The other methods' errors in the energies were 31% in rev-vdW-DF2, 17% in vdW-DF2 and 36% in RPBE. None of those adsorbates had S. Against the RPA on its own structures, on Cu, Ru, Mo and TiN, r²SCAN+rVV10 bound molecules more strongly by 0.42 eV on average (44%, in 38 cases), and atoms and radicals by 0.45 eV (12%, in 17). rev-vdW-DF2 did so by 21% and 13%. In 70 random cases, two searches that were at least as thorough as this one differed by over 0.05 eV in five (by up to 1.2 eV, or about 50%), and in a sixth only one of them found a minimum with the molecule whole. So a lower structure is missed in a few per cent or more. In 25 cases, 1.3 to 2 times the area moved the energy by 0.02 eV on average (1%), and 0.19 at most. On ten metallic faces two more held layers moved CO's and O's energies by 0.06 eV on average (2%), and by 0.13 at most.", "adsorption_energy_eV": {"r²SCAN+rVV10": -0.55, "rev-vdW-DF2": -0.52, "vdW-DF2": -0.41, "RPBE": -0.09}, "agreement": "The 4 functionals agree on the sign. They span 0.46 eV, or 84% of r²SCAN+rVV10's value.", "lower_product_from_another_start": {"about": "So in r²SCAN+rVV10 the whole adsorbate is at best metastable. The barrier to this wasn't calculated and may be high, and other products may lie lower.", "binding": "It is split into SH (bonded to the surface's C and Ti) and H (bonded to the surface's C). Within the adsorbate 1 S–H bond opened.", "energy_from_the_same_zero_eV": {"r²SCAN+rVV10": -1.13, "rev-vdW-DF2": -0.97, "vdW-DF2": -0.51, "RPBE": -0.38}}, "in_r²SCAN+rVV10": {"geometry": {"about": "A bond here is a distance within 0.4 Å of the sum of two covalent radii, or 0.3 Å with H.", "binding": "Its S is bonded to 1 Ti of the surface.", "bonds_to_the_surface": {"adsorbate S (which had bonds to 2 H) to surface Ti (which had 5 C among its neighbours)": {"ang": [2.73], "bond_index_ICOBI": [0.28]}}, "height_of_its_lowest_S_over_the_outermost_C_and_Ti_ang": 2.74, "its_most_changed_bonds_free_and_adsorbed_ang": {"S–H": [[1.341, 1.346], [1.341, 1.346]]}, "angles_free_and_adsorbed_deg": {"at its bonded S": [[91.9], [92.0]]}, "largest_move_in_the_slab_but_for_H_ang": {"Ti": 0.07}, "shortest_distance_to_its_periodic_images_ang": 9.48}, "parts_of_the_energy_eV": {"straining_the_slab": 0.04, "straining_the_adsorbate": 0.0, "joining_the_two_in_those_shapes": -0.59}, "rVV10's_term_within_the_whole_eV": -0.17, "bader_charges_e": {"net_on_the_adsorbate's_atoms": 0.02, "at_its_closest_bonds_before_and_after": {"adsorbate S (which had bonds to 2 H)": [0.06, 0.02], "surface Ti (which had 5 C among its neighbours)": [1.78, 1.8]}}, "dipole_of_the_free_adsorbate_debye": 1.01, "work_function_clean_and_covered_eV": [4.51, 4.15], "d_band_centre_of_the_clean_site_from_the_fermi_level_eV": {"Ti": 1.78}, "vibrations": {"about": "Harmonic and unscaled. The slab is fixed but for atoms bonded to the adsorbate (unless 6.5 or more times as heavy as their partner), so some modes are partly the slab's. The zero-point change is with all of it fixed. The adsorbed list has only modes with over 12% of their kinetic energy on the adsorbate. Modes against the surface are rough, and those under 100 cm⁻¹ aren't listed.", "free_per_cm": [2717, 2702, 1202], "adsorbed_per_cm": [2670, 2657, 1194, 417, 376, 137, 106], "change_of_zero_point_energy_on_adsorption_eV": 0.07}, "structure": {"about": "In Å, from the slab's nearest atom, with z along the outward normal.", "cell_ang": [[11.016, 0.0, 0.0], [0.0, 11.016, 0.0], [0.0, 0.0, 24.0]], "adsorbate": ["S 0.16 -0.11 2.72", "H -1.11 -0.41 3.05", "H -0.01 1.19 3.05"], "nearest_atoms_of_the_slab": ["Ti 0.00 0.00 0.00", "C -2.13 -0.43 0.04", "C -0.43 2.13 0.04", "C 2.13 0.43 0.04", "C 0.42 -2.13 0.04", "Ti 1.70 2.55 -0.08", "Ti -1.70 -2.55 -0.08", "Ti 2.55 -1.70 -0.07", "Ti -2.55 1.70 -0.07", "Ti -4.24 -0.85 -0.07"]}}, "as_the_other_functionals_relaxed_it": {"rev-vdW-DF2": {"lattice_longer_by_percent": 0.0, "bond_from_its_S_to_Ti_ang": 2.72}, "vdW-DF2": {"lattice_longer_by_percent": 2.0, "bond_from_its_S_to_Ti_ang": 2.86}, "RPBE": {"lattice_longer_by_percent": 0.9, "bond_from_its_S_to_Ti_ang": 2.92}}, "orbital_levels_from_the_vacuum_eV": {"about": "An empty level within 1.2 eV of the vacuum is left out.", "r²SCAN+rVV10": {"free_adsorbate": {"highest_filled": -6.54}}}, "runs_below": "They are those on the slab with its adsorbate, and any that ran out of memory. The references' had like inputs, and are left out with their warnings. The first steps were stopped after six on purpose, which the DFT code can call a failure.", "run_times": ["relaxations with a learned potential, and not DFT (107 atoms): 22 s on one shared H100.", "search for poses with the learned potential PET-MAD-S 1.6.0 and D3 (107 atoms): 655 s on 16 vCPUs (AMD EPYC).", "r²SCAN+rVV10 first steps from several poses in the DFT code, 4 runs (107 atoms): 385 to 923 s each on 8 vCPUs (AMD EPYC).", "r²SCAN+rVV10 relaxation, 4 runs (107 atoms): 197 to 470 s each on 8 vCPUs (AMD EPYC, Intel Xeon).", "r²SCAN+rVV10 forces at displaced structures, for vibrations, in the DFT code (107 atoms): 1,918 s on 8 vCPUs (AMD EPYC).", "run in the DFT code that needed more memory, 2 runs: 390 to 560 s each on 8 vCPUs (AMD EPYC).", "r²SCAN+rVV10 single point (107 atoms): 521 s on 16 vCPUs (AMD EPYC).", "r²SCAN+rVV10 single point (107 atoms): 433 s on 8 vCPUs (AMD EPYC).", "rev-vdW-DF2 relaxation, 2 runs (107 atoms): 156 to 169 s each on 8 vCPUs (AMD EPYC, Intel Xeon).", "rev-vdW-DF2 single point, 2 runs (107 atoms): 68 to 139 s each on 8 vCPUs (AMD EPYC, Intel Xeon).", "vdW-DF2 relaxation, 2 runs (107 atoms): 119 to 567 s each on 8 vCPUs (AMD EPYC, Intel Xeon).", "vdW-DF2 single point, 2 runs (107 atoms): 108 to 153 s each on 8 vCPUs (AMD EPYC).", "RPBE relaxation, 2 runs (107 atoms): 148 to 154 s each on 8 vCPUs (AMD EPYC).", "RPBE single point, 2 runs (107 atoms): 79 to 155 s each on 8 vCPUs (AMD EPYC)."]}